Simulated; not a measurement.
{"formula": "KNpF5", "space_group": "C2/c", "property": "magnetic ordering temperature, exchange couplings and magnons", "method": {"name": "r²SCAN+U (U = 1 eV on Np) fit to collinear orders' energies, with a classical Monte Carlo", "program": "The DFT code and UppASD 6.0.2", "known_error": "Our tests had too few crystals with such spins to give its error."}, "notes": ["These values belong to the calculated collinear order, which may well not be the real one, and another order would have others.", "The couplings are from the energies of collinear orders, with the relaxed crystal held. 16 runs were made, in cells of up to 28 atoms. The k-meshes have 16 to 32 points.", "The Curie–Weiss temperature is much rougher than an ordering temperature, and can have the wrong sign where couplings compete.", "With the same couplings, quantum spins S would have mean-field and Curie–Weiss temperatures (S + 1)/S times as large as these classical ones.", "With a U the couplings and magnons may still be too strong. Classical spins order too low, which can hide that in the temperature.", "The remaining notes are on the crystal's structure and ground state.", "The ground state's moments on neptunium are the spins alone, without the orbital moments that spin–orbit coupling brings. The real moments on neptunium, and their order, may be quite different, or they may vanish.", "With spin–orbit coupling a gap in r²SCAN+U is usually too narrow, so it needn't be nearer the real one than the gap without.", "r²SCAN+U can choose the wrong magnetic order, or give one to a crystal that really has none."], "caution": "Some of these results are doubtful; see the notes after them.", "values": {"neel_temperature_K": null}, "structure": {"cell": {"a": 10.405, "b": 7.459, "c": 8.947, "beta": 115.52}, "sites": [["K", "4e", 0, 0.4723, 0.25], ["Np", "4a", 0, 0, 0], ["F", "4e", 0, 0.058, 0.25], ["F", "8f", 0.0091, 0.2847, 0.9756], ["F", "8f", 0.2249, 0.0146, 0.6144]], "relaxed_in": "r²SCAN+U (U = 1 eV on Np)", "starting_structure": "a calculated one from the Alexandria database"}, "ground_state": {"method": "r²SCAN+U", "program": "dft", "energy_above_hull_meV_per_atom": 115, "magnetic_order": "antiferromagnetic"}, "notes_on_the_results": {"notes": ["Because of the f moments of Np, none of the figures below is given as a value.", "They are fitted to E = −Σ J e·e over pairs of unit vectors, so a positive J favours parallel spins. There are 7 couplings, out to 8.9 Å, which take in those of longer bonds. Of the couplings, 2 are too small to tell from none, and taken as none. The fit misses the energies by 0.00 meV per spin, where those energies span 0.54 meV per spin. The spins are Np 3.0 μB, by the orders' net moments. Spin–orbit coupling is left out, and the functional describes the f moments of Np badly, so what follows may be far from the truth.", "The chief couplings in meV, each with the first atom's number of such neighbours and how their spins lie: Np–Np −0.27 (2 at 4.47 Å, opposed), 0.00 (6 at 6.40 Å, 67% opposed), 0.00 (2 at 7.46 Å, parallel), 0.00 (4 at 8.70 Å, opposed).", "All of one atom's couplings add up to: Np +0.53 meV. In such a sum each counts as positive where it favours this order. In the model, parallel spins lie 0.54 meV per spin above this order, with the structure held.", "Cooled in UppASD, the model ends in a spiral or canted state, under 0.01 meV per spin below this order. That gain is 1.0% of the cooled state's energy. In that state the Np–Np pairs at 7.46 Å that are parallel in this order have a mean cosine of −1.00, and the Np–Np pairs at 8.70 Å that are opposed in this order have a mean cosine of +1.00.", "In a classical Monte Carlo (UppASD) the cooled state orders at 0.15 K, against 2.1 K in mean field. That state isn't the collinear order that was calculated. Its couplings of over a twentieth of the strongest join the spins only into chains. The Monte Carlo's figure then rests on what little holds the order together, and on the shape of the sample that was simulated, so it isn't given as a value. Whether and where the real crystal orders would also depend on quantum fluctuations and on the anisotropy, which is left out. The Curie–Weiss temperature is −2.1 K for these classical spins."]}, "run_times": {"this_property": ["r²SCAN+U single point, 2 runs (14 atoms, 32 k-points, spin-polarised): 85 to 87 s each on 4 vCPUs (Intel Xeon).", "r²SCAN+U single point, 14 runs (28 atoms, spin-polarised): from 16 s (16 k-points) to 77 s (18 k-points) on 16 vCPUs, summing to 9.6 min.", "UppASD, classical Heisenberg Monte Carlo temperature scan with the model's ground state (2 spins and 14 couplings per cell, supercells of some thousands of spins): 23 s on 16 vCPUs (Intel Xeon).", "Together these used 2.8 vCPU-hours."]}}